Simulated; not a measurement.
{"formula": "Dy2GeTaN5", "space_group": "Cmc2_1", "property": "effective masses", "method": {"name": "r²SCAN without spin–orbit coupling or phonons, as the bare bands' conductivity masses, averaged over each edge's carriers at 300 K", "program": "Our DFT code and BoltzTraP2 26.3.1"}, "notes": ["A carrier's mass is the harmonic mean over directions.", "The distance to the next band is the least at one k-point, among the states within 0.1 eV of the edge.", "Real 4f levels, which are left out, can lie within the gap, and then take the place of a band edge.", "Coordinates of k are in the reciprocal axes of the conventional cell.", "The remaining notes are on the crystal's structure and ground state.", "Dy is calculated as trivalent, with its 4f electrons held in the core, so their moment and levels are left out. Its PAW file is pslibrary's, regenerated with an added f projector that was set by agreement with VASP.", "The ground state's values with spin–orbit coupling are our DFT code's without it, plus the changes that VASP finds in r²SCAN, since our DFT code can't add it with our PAW files that hold 4f electrons in the core."], "caution": "Some of these results are doubtful; see the notes after them.", "values": {"electron_mass_mₑ": 0.4, "electron_masses_by_direction_mₑ": {"along a": 0.19, "along c": 0.72, "along b": 1.1}, "electron_density_of_states_mass_mₑ": 0.51, "effective_density_of_conduction_states_at_300_K_per_cm3": 9e+18, "conduction_bottom_at": "zone-boundary point k = (0, 1, 0)", "distance_to_the_next_conduction_band_eV": 1.07, "hole_mass_mₑ": 0.87, "hole_masses_by_direction_mₑ": {"along c": 0.61, "along a": 0.82, "along b": 1.8}, "hole_density_of_states_mass_mₑ": 0.91, "effective_density_of_valence_states_at_300_K_per_cm3": 2.2e+19, "valence_top_at": "Γ", "distance_to_the_next_valence_band_eV": 0.05}, "structure": {"cell": {"a": 3.156, "b": 13.593, "c": 10.084}, "sites": [["Dy", "4a", 0, 0.1173, 0], ["Dy", "4a", 0, 0.1299, 0.4303], ["Ge", "4a", 0, 0.492, 0.2379], ["Ta", "4a", 0, 0.2242, 0.7066], ["N", "4a", 0, 0.0578, 0.6652], ["N", "4a", 0, 0.2858, 0.0687], ["N", "4a", 0, 0.2971, 0.3422], ["N", "4a", 0, 0.3699, 0.7023], ["N", "4a", 0, 0.4999, 0.4206]], "relaxed_in": "r²SCAN", "starting_structure": "a calculated one from the Alexandria database"}, "ground_state": {"method": "r²SCAN", "program": "our DFT code", "energy_above_hull_meV_per_atom": 0, "magnetic_order_without_4f_moments": "none"}, "notes_on_the_results": {"notes": ["The gap of these bands, 0.59 eV, is well under HSE06's with spin–orbit coupling, 1.08, so a light band's mass is probably too light.", "The remaining notes are on the crystal's structure and ground state.", "At its size, the gap in r²SCAN is typically 20 to 40% too narrow, by our tests, and can be under half the real one."], "on_the_method": {"known_error": "These bands' gap is far from HSE06's, which our tests don't cover, and a light band's mass can then be off by a factor of two or more."}}, "run_times": {"this_property": ["Our DFT code, r²SCAN single point with band energies, 6 runs (18 atoms, 120 k-points): from 7 s (bands at 54 k-points) to 36 s (bands at 320 k-points) on 16 vCPUs, summing to 2.4 min.", "BoltzTraP2, band interpolation and Boltzmann transport (18 atoms, 3 bands, 630 irreducible k-points): 16 s on 4 vCPUs (Intel Xeon).", "Together these used 39 vCPU-minutes."]}}